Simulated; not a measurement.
{"formula": "NiMnVS4", "space_group": "Imma", "property": "Bader charges", "method": {"name": "r²SCAN, with Bader's analysis of the density", "program": "our DFT code", "known_error": "In our tests on over 100 crystals, our DFT code's and VASP's mean charges of an element differed by 0.01 e in the median, and by about 0.3 e at most, in perchlorates, where our DFT code's match a calculation with all the electrons."}, "notes": ["A Bader charge is not an oxidation state: in a salt it's usually smaller, and in an alloy it also counts how the atoms share the space.", "Our own script averages the atoms' charges, and gives any maximum of the density on a bond between two like atoms of a non-metal or metalloid to those atoms.", "Electrons between the atoms, as in an electride, count as an atom's unless the density has a maximum there.", "The remaining notes are on the crystal's structure and ground state.", "Without a U, r²SCAN can turn an insulating sulfide or selenide with moments into a metal, as r²SCAN did GaV₄S₈ in our tests, though most such metals had no gap in HSE06 either.", "r²SCAN can give a metal moments that are too large, or that the real one lacks, and can choose the wrong order."], "structure": {"cell": {"a": 6.773, "b": 7.013, "c": 9.896}, "sites": [["Ni", "4e", 0, 0.25, 0.6274], ["Mn", "4a", 0, 0, 0], ["V", "4c", 0.25, 0.25, 0.25], ["S", "8h", 0, 0.0081, 0.2447], ["S", "8i", 0.2444, 0.25, 0.0068]], "relaxed_in": "r²SCAN", "starting_structure": "a calculated one from the Alexandria database"}, "values": {"mean_charges_e": {"Ni": 0.67, "Mn": 1.31, "V": 1.53, "S": -0.88}, "mean_basin_volumes_Å3": {"Ni": 12.6, "Mn": 9.7, "V": 9.3, "S": 21.5}}, "ground_state": {"method": "r²SCAN", "program": "our DFT code", "energy_above_hull_meV_per_atom": 0, "magnetic_order": "ferrimagnetic"}, "run_times": {"this_property": ["Our DFT code, r²SCAN single point with Bader charges (14 atoms, 384 k-points, spin-polarised): 58 s on 16 vCPUs (Intel Xeon)."]}}